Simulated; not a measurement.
{"formula": "CaCo2C2", "space_group": "I4/mmm", "property": "band gap", "method": {"name": "HSE06, without phonons or spin–orbit coupling", "program": "dft", "known_error": "In our tests HSE06 closed several narrow gaps, of up to 0.3 eV, and an optical one of 0.75 eV. A zero can also be false where the real crystal has a lower symmetry."}, "notes": ["The remaining notes are on the crystal's structure and ground state.", "r²SCAN puts the magnetic metals Cr, Fe and Co too low in energy beside many of their compounds, so one that has been made can seem unstable, most of all where that element is among its competing phases."], "structure": {"cell": {"a": 3.326, "c": 10.246}, "sites": [["Ca", "2a", 0, 0, 0], ["Co", "4d", 0, 0.5, 0.25], ["C", "4e", 0, 0, 0.3431]], "relaxed_in": "r²SCAN", "starting_structure": "a calculated one from the Alexandria database"}, "values": {"band_gap_eV": 0.0}, "ground_state": {"method": "r²SCAN", "program": "dft", "energy_above_hull_meV_per_atom": 105, "band_gap_eV": 0.0, "magnetic_order": "none"}, "run_times": {"this_property": ["HSE06 single point with band energies (5 atoms, 243 k-points, bands at 7 k-points): 9 s on 16 vCPUs (AMD EPYC)."]}}